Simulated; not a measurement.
{"material": "amorphous SiO₂/largely crystalline HfO₂ with an oxide layer of 50% Nb and 50% Tm, at 10.9×10¹⁴ cations/cm²", "family": "thinner and thicker dipole layers between amorphous silica and largely crystalline hafnia", "design": {"dopant": "Nb", "codopant": "Tm", "share": 50, "cations": 12}, "added_cations_1e14_per_cm2": {"Nb": 5.44, "Tm": 5.44}, "method": "Learned potentials made this structure. NEP89 quenched the two films, and PET-MAD relaxed them, and then, with every mass set to 25 u, melted the middle of the stack at 5000 K, held it at 3200 K for 4.5 ps, cooled it to 1400 K in 9 ps and then to 100 K, and relaxed it. r²SCAN in our DFT code at 500 eV (PAW, Γ point, dipole correction) then relaxed it for up to 12 steps, towards 0.12 eV/Å. Atoms tagged 0 stayed where the potentials put them, and those tagged 2 moved as one body. The undoped stacks' and crystalline oxides' values were calculated beforehand in our DFT code, with the same PAW files. A threshold shift is the vacuum step of a blank, which is the same stack with a layer of HfO₂, less this stack's. The learned potential is poor for open 4f shells, so it melted Lu in place of Tm, and only the DFT relaxation tells the two apart. There Tm is trivalent, with its 4f electrons held in the core, so their levels are left out of the gap. The blank's layer has as many cations as this one. What HSE06 adds to the blank is taken from a blank with eight. No cell was tested for whether bonds still join the silica to the hafnia.", "check_against_measurements": "At this dose the method failed its check. With La, Al and Y, mean shifts from the blank were 0.37 V off, where predicting no shift gives 0.29, though the three came out in the measured order. From the stack with no layer, which wasn't the check's zero, they were 0.20 V off. The measured values were interpolated or scaled from other doses, and the other elements and quantities are unchecked at this one. No measured shift was compared for Nb. No measured shift was compared for Tm.", "limits": "There is no silicon channel, gate metal or fixed charge, and the layer was put at the interface by hand. The potentials have no explicit long-range electrostatics. PET-MAD's energies favour large dipoles more than r²SCAN's do, so it probably exaggerates differences between layers. The slab's free faces can set its gap. The melt's height is fixed by an assumed volume for each oxide, which the added thickness mostly repeats.", "note": "This is one small glass. Its step scatters from glass to glass by 0.6 to 1.2 V, depending on the layer, so only the mean of many is a prediction. A state's shares are as our DFT code divides it among the atoms, and another division would give other shares.", "caution": "Some of these results are doubtful; see the notes after them.", "zero_of_the_shifts": "The blank only adds HfO₂ to HfO₂, which should shift nothing, yet its vacuum step lies 0.41 ± 0.05 V from that of the stack with no layer, for an unknown cause. So the zero of these shifts is unsure by about that much, and those from the blank were mostly more negative than the measured ones. This layer's mean shift is negative from the blank and positive from the stack with no layer, so the calculation doesn't show which way it moves a threshold.", "threshold_shift_of_all_cells_V": {"mean": -0.107, "standard_error": 0.078, "cells": 128, "mean_from_the_stack_with_no_layer": 0.303}, "r2SCAN": {"vacuum_step_hafnia_less_silica_eV": -2.636, "slab_gap_eV": 2.245, "highest_filled_state_shares": {"O": 0.95, "Si": 0.04, "Hf": 0.0, "Nb": 0.0, "Tm": 0.01}, "lowest_empty_state_shares": {"O": 0.31, "Si": 0.0, "Hf": 0.05, "Nb": 0.63, "Tm": 0.01}, "threshold_shift_V": 1.579, "largest_force_left_eV_per_angstrom": 0.067, "dopants": {"Nb": {"effective_coordination_number": 4.53, "oxygen_bond_angstrom": 1.905, "share_of_its_oxygens_on_Si": 0.39, "share_of_its_oxygens_on_Hf": 0.36}, "Tm": {"effective_coordination_number": 5.18, "oxygen_bond_angstrom": 2.203, "share_of_its_oxygens_on_Si": 0.56, "share_of_its_oxygens_on_Hf": 0.22}}, "Si_O_Si_bridges": 37, "oxygens_on_one_Si": 22, "O_O_bonds": 0}, "structure_from_the_learned_potentials": {"cell_angstrom": [10.5, 10.5, 31.0], "elements": "O Si O O Si O O O Si O O O Si Si O O Si O O Si Si Si O O O O O O O Si Si O O Si O Si Si O Si O O O O O O O Si O O Si O Si O Si O Si O O O Si O O O Si O O Si Si O O O O O O Hf O O Hf O Hf O Hf O O Hf O O O O O O Hf O O Hf Hf O O Hf O Hf O O O O O O Hf Hf Hf O Hf O Hf Hf O Hf O O O O Hf O O O Hf Hf O O Hf O O O Hf O O Hf O O O Hf O O O Nb O O O Tm Nb O Tm Tm O Nb O O O O O O O O O O Tm O O O O Nb Nb Tm O Nb O O Tm O O", "tags": "111010011110011110000000011011011100110100001000111110100110100100001011222122221211212122112121111122112111112221121122112212211222121112221221111111111111111111111111111111111111", "positions_angstrom": [[0.159, 8.112, 17.358], [8.567, 9.96, 14.25], [6.116, 6.328, 8.96], [5.727, 4.44, 7.42], [9.502, 8.424, 18.508], [9.86, 3.636, 6.02], [4.069, 10.345, 7.759], [2.673, 7.494, 12.774], [7.119, 3.237, 13.232], [6.11, 4.011, 9.86], [7.631, 7.888, 10.669], [3.89, 1.062, 5.416], [5.192, 7.603, 6.204], [9.523, 4.089, 10.298], [1.318, 6.915, 10.549], [0.518, 4.626, 9.769], [1.541, 5.836, 9.33], [2.062, 2.992, 5.769], [9.553, 6.292, 6.178], [6.739, 4.906, 8.578], [4.602, 10.347, 6.214], [10.162, 10.208, 6.646], [0.714, 2.523, 7.956], [4.682, 3.587, 5.332], [3.867, 2.398, 7.675], [8.06, 8.594, 17.795], [1.323, 9.836, 11.519], [0.279, 1.008, 5.849], [9.182, 2.66, 9.472], [8.451, 8.592, 9.52], [3.622, 2.554, 6.055], [9.581, 9.432, 10.358], [4.615, 7.409, 10.486], [3.144, 9.77, 15.444], [6.201, 0.14, 6.381], [4.479, 6.776, 9.048], [10.271, 9.402, 11.791], [0.684, 1.453, 10.335], [4.22, 1.172, 8.701], [3.144, 0.828, 9.894], [7.399, 4.626, 5.444], [4.439, 8.884, 5.506], [8.222, 4.952, 7.891], [5.248, 6.187, 5.41], [5.613, 1.486, 9.507], [1.017, 6.368, 7.886], [5.783, 4.693, 5.828], [9.318, 7.638, 8.514], [0.067, 7.975, 12.63], [1.294, 6.949, 12.148], [3.169, 5.69, 9.127], [1.954, 0.729, 10.979], [2.86, 6.024, 15.099], [8.778, 4.847, 6.345], [0.869, 5.216, 16.98], [7.301, 9.563, 6.884], [8.658, 9.953, 6.105], [9.799, 3.686, 11.895], [9.273, 10.218, 12.792], [10.303, 7.266, 7.27], [2.821, 10.307, 16.98], [10.142, 0.188, 8.2], [4.367, 7.405, 7.575], [5.916, 2.614, 10.655], [7.586, 9.566, 8.486], [0.325, 8.695, 6.616], [10.347, 1.604, 8.968], [0.586, 2.57, 6.341], [2.458, 1.377, 12.393], [6.732, 8.081, 6.481], [7.111, 2.461, 11.772], [8.897, 4.641, 20.409], [8.836, 9.542, 23.653], [5.336, 6.82, 23.853], [1.837, 8.294, 25.238], [4.804, 5.098, 19.782], [3.578, 1.898, 25.662], [0.083, 0.457, 24.132], [5.329, 4.29, 23.656], [0.083, 5.706, 24.139], [6.997, 5.658, 22.018], [5.338, 8.293, 25.243], [3.539, 5.68, 21.986], [9.709, 9.654, 19.484], [7.084, 0.456, 24.139], [4.391, 5.224, 12.398], [7.082, 1.895, 25.667], [2.175, 2.319, 19.439], [0.086, 9.589, 25.605], [1.834, 6.819, 23.85], [5.157, 2.397, 18.383], [8.907, 3.162, 21.588], [1.833, 1.57, 23.846], [9.646, 6.951, 19.281], [8.83, 3.042, 25.243], [8.864, 6.58, 21.231], [10.178, 8.232, 21.776], [1.694, 7.47, 20.22], [1.06, 6.452, 18.454], [0.442, 3.336, 14.938], [1.831, 3.042, 25.24], [7.089, 9.589, 25.616], [6.187, 10.396, 19.699], [3.535, 8.349, 21.714], [3.586, 7.15, 25.662], [2.104, 5.045, 19.609], [4.048, 8.403, 15.59], [5.42, 4.361, 21.556], [5.253, 9.627, 21.478], [1.758, 4.581, 21.55], [0.083, 1.895, 25.663], [3.584, 5.706, 24.137], [8.835, 6.82, 23.851], [1.534, 8.986, 21.524], [2.047, 1.521, 21.283], [8.833, 1.573, 23.85], [3.683, 3.594, 18.746], [7.735, 8.236, 20.882], [3.588, 9.592, 25.614], [0.087, 7.147, 25.667], [7.008, 0.061, 22.105], [2.172, 4.194, 15.879], [5.341, 9.54, 23.657], [5.334, 1.569, 23.853], [5.686, 7.226, 17.586], [8.837, 8.293, 25.24], [7.083, 5.705, 24.141], [0.547, 2.941, 21.607], [3.119, 3.362, 14.226], [3.583, 0.456, 24.136], [7.074, 4.338, 25.617], [1.84, 9.541, 23.653], [0.122, 5.654, 22.067], [5.33, 3.044, 25.242], [3.671, 0.414, 21.969], [1.904, 10.415, 19.905], [3.647, 6.888, 20.225], [8.825, 4.292, 23.659], [7.088, 7.146, 25.668], [1.831, 4.291, 23.656], [8.87, 9.886, 21.357], [0.076, 4.338, 25.613], [3.579, 4.341, 25.614], [0.373, 0.263, 22.007], [1.803, 0.946, 18.087], [9.357, 5.833, 14.572], [2.555, 2.56, 17.092], [8.364, 8.378, 14.506], [6.457, 6.296, 11.178], [10.051, 4.386, 13.628], [4.029, 0.538, 14.742], [7.292, 6.538, 14.395], [0.092, 8.228, 15.143], [9.793, 10.255, 15.315], [3.932, 2.058, 13.346], [2.996, 7.116, 18.093], [7.122, 4.859, 13.015], [8.296, 5.115, 10.334], [3.781, 4.788, 17.123], [1.782, 9.345, 14.767], [5.136, 8.21, 19.894], [6.751, 2.997, 21.132], [5.858, 7.392, 13.07], [0.931, 5.537, 12.89], [5.696, 9.999, 17.092], [9.299, 1.77, 15.845], [4.624, 2.595, 11.659], [7.456, 0.514, 14.71], [3.415, 3.168, 21.4], [8.47, 3.029, 14.161], [4.186, 6.565, 13.466], [4.19, 6.698, 16.549], [5.978, 1.319, 16.016], [7.677, 1.89, 17.186], [6.281, 8.898, 18.377], [5.823, 2.61, 14.098], [8.785, 1.453, 20.597], [7.026, 1.804, 19.265], [0.16, 1.21, 17.498], [5.409, 6.018, 15.205]]}, "structure_after_r2SCAN": {"cell_angstrom": [10.5, 10.5, 31.0], "elements": "O Si O O Si O O O Si O O O Si Si O O Si O O Si Si Si O O O O O O O Si Si O O Si O Si Si O Si O O O O O O O Si O O Si O Si O Si O Si O O O Si O O O Si O O Si Si O O O O O O Hf O O Hf O Hf O Hf O O Hf O O O O O O Hf O O Hf Hf O O Hf O Hf O O O O O O Hf Hf Hf O Hf O Hf Hf O Hf O O O O Hf O O O Hf Hf O O Hf O O O Hf O O Hf O O O Hf O O O Nb O O O Tm Nb O Tm Tm O Nb O O O O O O O O O O Tm O O O O Nb Nb Tm O Nb O O Tm O O", "tags": "111010011110011110000000011011011100110100001000111110100110100100001011222122221211212122112121111122112111112221121122112212211222121112221221111111111111111111111111111111111111", "positions_angstrom": [[0.513, 8.456, 17.224], [8.718, 10.134, 14.222], [6.129, 6.334, 8.951], [5.727, 4.44, 7.42], [9.856, 8.804, 18.346], [9.86, 3.636, 6.02], [4.069, 10.345, 7.759], [2.747, 7.628, 12.664], [7.234, 3.37, 13.176], [6.201, 4.021, 9.863], [7.678, 7.965, 10.68], [3.89, 1.062, 5.416], [5.192, 7.603, 6.204], [9.594, 4.111, 10.29], [1.339, 6.965, 10.48], [0.589, 4.614, 9.755], [1.57, 5.839, 9.306], [2.062, 2.992, 5.769], [9.553, 6.292, 6.178], [6.739, 4.906, 8.578], [4.602, 10.347, 6.214], [10.162, 10.208, 6.646], [0.714, 2.523, 7.956], [4.682, 3.587, 5.332], [3.867, 2.398, 7.675], [8.41, 8.981, 17.648], [1.388, 9.919, 11.533], [0.279, 1.008, 5.849], [9.198, 2.678, 9.487], [8.491, 8.626, 9.504], [3.622, 2.554, 6.055], [9.652, 9.454, 10.316], [4.633, 7.41, 10.486], [3.378, 9.961, 15.332], [6.201, 0.14, 6.381], [4.479, 6.776, 9.048], [10.334, 9.48, 11.743], [0.701, 1.494, 10.333], [4.22, 1.172, 8.701], [3.174, 0.868, 9.913], [7.399, 4.626, 5.444], [4.439, 8.884, 5.506], [8.222, 4.952, 7.891], [5.248, 6.187, 5.41], [5.644, 1.497, 9.483], [1.017, 6.368, 7.886], [5.783, 4.693, 5.828], [9.318, 7.638, 8.514], [0.142, 8.051, 12.579], [1.379, 7.04, 12.071], [3.194, 5.678, 9.119], [1.987, 0.821, 10.994], [3.062, 6.281, 15.013], [8.778, 4.847, 6.345], [1.115, 5.546, 16.897], [7.301, 9.563, 6.884], [8.658, 9.953, 6.105], [9.924, 3.726, 11.885], [9.344, 10.322, 12.722], [10.303, 7.266, 7.27], [3.081, 10.532, 16.859], [10.142, 0.188, 8.2], [4.367, 7.405, 7.575], [6.003, 2.614, 10.623], [7.586, 9.566, 8.486], [0.325, 8.695, 6.616], [10.347, 1.604, 8.968], [0.586, 2.57, 6.341], [2.497, 1.525, 12.386], [6.732, 8.081, 6.481], [7.195, 2.518, 11.757], [9.335, 5.036, 20.261], [9.272, 9.954, 23.479], [5.772, 7.231, 23.678], [2.273, 8.706, 25.064], [5.189, 5.458, 19.592], [4.014, 2.31, 25.488], [0.519, 0.869, 23.958], [5.766, 4.702, 23.481], [0.519, 6.118, 23.965], [7.409, 6.072, 21.85], [5.775, 8.705, 25.068], [3.964, 6.058, 21.822], [10.084, 10.032, 19.324], [7.52, 0.867, 23.965], [4.52, 5.335, 12.386], [7.518, 2.307, 25.493], [2.444, 2.65, 19.285], [0.522, 10.001, 25.431], [2.27, 7.231, 23.676], [5.467, 2.688, 18.246], [9.348, 3.559, 21.43], [2.269, 1.982, 23.672], [9.984, 7.354, 19.151], [9.266, 3.454, 25.069], [9.273, 6.994, 21.09], [10.58, 8.633, 21.617], [2.064, 7.768, 20.132], [1.4, 6.808, 18.326], [0.593, 3.545, 14.933], [2.267, 3.453, 25.065], [7.526, 10.001, 25.441], [6.554, 10.721, 19.516], [3.952, 8.736, 21.51], [4.022, 7.561, 25.488], [2.466, 5.388, 19.443], [4.315, 8.614, 15.44], [5.85, 4.781, 21.369], [5.708, 9.975, 21.294], [2.158, 4.98, 21.382], [0.519, 2.306, 25.489], [4.02, 6.118, 23.963], [9.271, 7.232, 23.677], [1.956, 9.346, 21.362], [2.461, 1.884, 21.122], [9.269, 1.984, 23.676], [4.001, 3.894, 18.665], [8.11, 8.651, 20.833], [4.024, 10.003, 25.439], [0.524, 7.559, 25.492], [7.423, 0.514, 21.926], [2.373, 4.462, 15.788], [5.778, 9.952, 23.483], [5.77, 1.98, 23.679], [6.03, 7.523, 17.38], [9.273, 8.705, 25.066], [7.52, 6.117, 23.966], [0.976, 3.334, 21.493], [3.216, 3.578, 14.13], [4.02, 0.868, 23.962], [7.51, 4.749, 25.442], [2.276, 9.952, 23.478], [0.541, 6.057, 21.908], [5.766, 3.455, 25.067], [4.12, 0.812, 21.799], [2.316, 10.748, 19.786], [4.035, 7.246, 20.032], [9.261, 4.704, 23.484], [7.524, 7.557, 25.493], [2.267, 4.702, 23.482], [9.286, 10.3, 21.195], [0.512, 4.749, 25.438], [4.015, 4.752, 25.439], [0.788, 0.656, 21.848], [2.115, 1.241, 17.933], [9.512, 5.998, 14.481], [2.871, 2.818, 16.957], [8.522, 8.562, 14.523], [6.556, 6.322, 11.133], [10.175, 4.514, 13.575], [4.226, 0.724, 14.624], [7.465, 6.723, 14.286], [0.314, 8.4, 14.998], [10.019, 10.433, 15.187], [4.001, 2.221, 13.285], [3.333, 7.467, 17.971], [7.259, 4.984, 12.945], [8.406, 5.171, 10.354], [4.001, 5.071, 17.028], [2.016, 9.516, 14.673], [5.582, 8.504, 19.741], [7.176, 3.423, 20.98], [5.99, 7.536, 12.976], [1.072, 5.63, 12.836], [5.894, 10.268, 16.944], [9.544, 1.954, 15.738], [4.703, 2.674, 11.605], [7.648, 0.711, 14.713], [3.831, 3.561, 21.112], [8.583, 3.19, 14.121], [4.301, 6.751, 13.343], [4.491, 6.929, 16.414], [6.18, 1.655, 15.97], [7.94, 2.18, 17.085], [6.601, 9.197, 18.174], [5.928, 2.812, 14.05], [9.21, 1.864, 20.427], [7.384, 2.156, 19.152], [0.464, 1.463, 17.361], [5.608, 6.137, 15.104]]}, "notes_on_the_results": {"known_limit": "Where our DFT code holds a lanthanide's 4f shell in the core, it uses pslibrary's PAW files with an added f projector. That projector was set by agreement with VASP, so a repeat in VASP isn't wholly independent. "}, "run_times": ["melt and quench of 2 cells with the learned potential PET-MAD, 64 runs (180 atoms): 2,581 to 5,042 s each on 4 vCPUs (AMD EPYC, Intel Xeon).", "r²SCAN relaxation in our DFT code, 128 runs (180 atoms): 157 to 736 s each on 16 vCPUs (AMD EPYC, Intel Xeon).", "HSE06 single point in our DFT code, 4 runs (180 atoms): 952 to 1,019 s each on 16 vCPUs (AMD EPYC)."]}